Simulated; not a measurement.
{"formula": "RuSeS", "space_group": "P2_13", "property": "large polarons", "method": {"name": "r²SCAN, by Fröhlich's model and Feynman's solution of it, from the band masses, the Born charges and the vibrations at Γ", "program": "dft", "known_error": "In our tests on six simple semiconductors and halides, the electrons' coupling lay within 20% of the value that follows from measurements in five (listed by Devreese, arXiv:cond-mat/0004497) and was half of it in CuCl (whose measured phonon we took from memory), and holes, edges of d or f bands and compounds of Pb, Bi or Po weren't tested."}, "notes": ["Spin–orbit coupling is left out. Where an edge is made of the levels of Se, other than s levels, it can change that carrier's mass severalfold, and the other values change with the mass.", "Masses are in electron masses, at the polar phonons' energy from each band edge, and α is the Fröhlich coupling. The model leaves out short-range forces, which can trap a carrier whatever its α.", "Here k is in the reciprocal vectors of the cell that is given."], "caution": "Some of these results are doubtful; see the notes after them.", "structure": {"cell": {"a": 5.804}, "sites": [["Ru", "4a", 0.008, 0.008, 0.008], ["Se", "4a", 0.3821, 0.3821, 0.3821], ["S", "4a", 0.6151, 0.6151, 0.6151]], "relaxed_in": "r²SCAN", "starting_structure": "a calculated one from the Materials Project"}, "values": {"electron_frohlich_coupling": 0.139, "electron_polaron_binding_meV": 5.7, "electron_polaron_mass_m_e": 0.36, "hole_frohlich_coupling": 0.299, "hole_polaron_binding_meV": 12, "hole_polaron_mass_m_e": 1.6, "mean_longitudinal_polar_phonon_meV": 41}, "ground_state": {"method": "r²SCAN", "program": "dft", "energy_above_hull_meV_per_atom": 18, "magnetic_order": "none"}, "notes_on_the_results": {"notes": ["ε∞ is 15.48 and ε₀ is 19.3, and 1/ε∞ − 1/ε₀, as a mean over directions, is 0.0127. The longitudinal polar modes that screen most lie between 31 and 47 meV.", "Electrons, at Γ: the conductivity mass is 0.35, and α uses ⟨√m⟩² = 0.35. Summed over the polar modes, α is 0.14, and with a mean phonon of 41 meV the length √(ħ/2mω) is 16.3 Å. The polaron is bound by 5.7 meV, and its mass is 0.36.", "Holes, at a point near k = (0.44, 0, 0): the conductivity mass is 1.5, and α uses ⟨√m⟩² = 1.6. Summed over the polar modes, α is 0.30, and with a mean phonon of 41 meV the length √(ħ/2mω) is 7.6 Å. The polaron is bound by 12.2 meV, and its mass is 1.6.", "With so narrow a calculated gap, ε∞ and a light band's mass can be far off, and the polarons' values with them.", "The remaining notes are on the crystal's structure and ground state.", "At its size, the gap in r²SCAN is typically 20 to 40% too narrow, by our tests, and can be under half the real one."]}, "run_times": {"this_property": ["r²SCAN DFPT Γ-point phonons, permittivity and Born charges with their ground state (12 atoms, 108 k-points, further k-points of its own for the field's response): 2.1 min on 4 vCPUs (Intel Xeon 6975P-C).", "r²SCAN single point with band energies, 2 runs (12 atoms, 108 k-points): 8 s (bands at 1 k-point) and 20 s (bands at 56 k-points) on 4 vCPUs (AMD EPYC).", "r²SCAN single point with band energies (12 atoms, 108 k-points, bands at 99 k-points): 9 s on 16 vCPUs (AMD EPYC).", "Together these used 13 vCPU-minutes."]}}